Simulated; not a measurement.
{"material": "amorphous SiO₂/largely crystalline HfO₂ with an oxide layer of 75% Ti and 25% Ho", "family": "dipole layers between amorphous silica and largely crystalline hafnia", "design": {"dopant": "Ho", "codopant": "Ti", "share": 75}, "added_cations_1e14_per_cm2": {"Ho": 1.81, "Ti": 5.44}, "method": "Learned potentials made this structure. NEP89 quenched the two films, and PET-MAD relaxed them, and then, with every mass set to 25 u, melted the middle of the stack at 5000 K, held it at 3200 K for 4.5 ps, cooled it to 1400 K in 9 ps and then to 100 K, and relaxed it. r²SCAN in our DFT code at 500 eV (PAW, Γ point, dipole correction) then relaxed it for up to 12 steps, towards 0.12 eV/Å. Atoms tagged 0 stayed where the potentials put them, and those tagged 2 moved as one body. The undoped stacks' and crystalline oxides' values were calculated beforehand in our DFT code, with the same PAW files. A threshold shift is the vacuum step of a blank, which is the same stack with a layer of HfO₂, less this stack's. The learned potential is poor for open 4f shells, so it melted Y in place of Ho, and only the DFT relaxation tells the two apart. There Ho is trivalent, with its 4f electrons held in the core, so their levels are left out of the gap.", "check_against_measurements": "This method missed its check: for six elements, differences between mean shifts were 0.32 V off, where 0.25 was allowed and predicting no change gives 0.44. That supports a large change's direction, and not its size. The other quantities are unchecked. No measured shift was compared for Ho. Measured with Ti alone, in other stacks: about +0.25 V for 1 nm of its oxide (Maeng et al., Applied Physics Letters 96, 082905, 2010).", "limits": "There is no silicon channel, gate metal or fixed charge, and the layer was put at the interface by hand. The potentials have no explicit long-range electrostatics. PET-MAD's energies favour large dipoles more than r²SCAN's do, so it probably exaggerates differences between layers. The slab's free faces can set its gap. The melt's height is fixed by an assumed volume for each oxide, which the added thickness mostly repeats.", "note": "This is one small glass. Its step scatters from glass to glass by 0.6 to 1.2 V, depending on the layer, so only the mean of many is a prediction. A state's shares are as our DFT code divides it among the atoms, and another division would give other shares.", "caution": "Some of these results are doubtful; see the notes after them.", "zero_of_the_shifts": "The blank only adds HfO₂ to HfO₂, which should shift nothing, yet its vacuum step lies 0.26 ± 0.05 V from that of the stack with no layer, for an unknown cause. So the zero of these shifts is unsure by about that much, and those from the blank were mostly more negative than the measured ones. This layer's mean shift is negative from the blank and positive from the stack with no layer, so the calculation doesn't show which way it moves a threshold.", "threshold_shift_of_all_cells_V": {"mean": -0.212, "standard_error": 0.063, "cells": 127, "mean_from_the_stack_with_no_layer": 0.057}, "r2SCAN": {"vacuum_step_hafnia_less_silica_eV": -1.173, "slab_gap_eV": 3.087, "highest_filled_state_shares": {"O": 0.93, "Si": 0.0, "Hf": 0.02, "Ti": 0.05, "Ho": 0.0}, "lowest_empty_state_shares": {"O": 0.19, "Si": 0.01, "Hf": 0.02, "Ti": 0.78, "Ho": 0.0}, "threshold_shift_V": -0.503, "largest_force_left_eV_per_angstrom": 0.072, "dopants": {"Ho": {"effective_coordination_number": 5.58, "oxygen_bond_angstrom": 2.264, "share_of_its_oxygens_on_Si": 0.45, "share_of_its_oxygens_on_Hf": 0.36}, "Ti": {"effective_coordination_number": 3.92, "oxygen_bond_angstrom": 1.838, "share_of_its_oxygens_on_Si": 0.38, "share_of_its_oxygens_on_Hf": 0.42}}, "Si_O_Si_bridges": 42, "oxygens_on_one_Si": 12, "O_O_bonds": 0}, "structure_from_the_learned_potentials": {"cell_angstrom": [10.5, 10.5, 29.0], "elements": "O O O O Si O O Si Si Si O O Si O O O O Si Si O O O O O Si Si O Si O O O O O Si Si Si O Si Si Si Si O O O O O O Si O O O O O O O O O O Si Si Si O O Si O O Si O O O Si O O O Hf O O Hf O O O Hf O O Hf O Hf Hf O O O O Hf Hf Hf O O O Hf Hf O O O O O O O Hf Hf Hf Hf O O Hf Hf O O O O Hf O O Hf Hf O Hf O Hf O O O Hf O O O O O O Hf O O O O O Ti O O Ho Ho O O O O Ti O O O Ti O O O Ti O Ti O O Ti", "tags": "01001011111001110110111010011010100000000111001001101010000100000110111021211212122221222112111221122222221111111222111112112112121212122222121111111111111111111111111", "positions_angstrom": [[6.782, 2.084, 7.453], [8.667, 6.218, 10.177], [2.41, 1.189, 8.251], [6.141, 0.869, 5.214], [5.465, 4.741, 15.127], [6.708, 7.78, 6.482], [5.892, 10.007, 11.825], [0.132, 10.475, 11.385], [10.1, 5.494, 9.744], [6.517, 8.568, 11.27], [2.878, 3.114, 12.696], [4.824, 8.987, 5.335], [7.979, 6.825, 6.9], [5.117, 2.205, 11.838], [4.909, 5.982, 9.872], [9.879, 4.107, 10.556], [10.348, 5.186, 8.136], [2.49, 0.341, 9.656], [8.033, 7.647, 9.732], [9.706, 1.882, 7.856], [1.458, 0.76, 10.823], [5.877, 7.254, 11.988], [0.696, 6.434, 10.524], [5.014, 4.557, 7.651], [5.284, 0.845, 11.0], [10.426, 5.354, 6.52], [1.465, 5.712, 6.068], [9.18, 1.463, 13.58], [2.216, 9.311, 9.215], [2.702, 5.34, 8.346], [0.874, 4.424, 17.724], [10.083, 3.88, 5.964], [10.187, 0.394, 12.884], [9.359, 0.531, 8.69], [7.016, 2.098, 5.841], [4.957, 0.007, 5.942], [5.346, 5.989, 5.392], [6.513, 0.741, 8.31], [1.21, 9.049, 7.974], [5.143, 7.518, 6.002], [9.977, 2.309, 6.31], [8.174, 8.562, 11.138], [0.514, 8.889, 11.454], [4.534, 4.912, 12.21], [9.336, 6.486, 6.025], [7.905, 10.429, 8.329], [3.932, 0.369, 10.334], [2.366, 6.455, 7.219], [0.948, 1.643, 5.975], [7.161, 8.638, 14.351], [6.297, 1.189, 9.821], [7.331, 5.355, 7.089], [2.111, 6.97, 12.748], [8.602, 1.874, 5.501], [3.819, 3.641, 10.014], [1.222, 7.476, 7.764], [6.362, 3.542, 5.44], [3.753, 7.246, 6.865], [2.174, 0.802, 6.655], [5.605, 5.77, 11.34], [5.979, 4.816, 6.37], [10.334, 9.829, 8.249], [5.356, 10.391, 7.54], [4.13, 4.898, 8.967], [1.809, 9.721, 6.626], [8.574, 4.576, 13.382], [4.038, 3.461, 11.632], [3.577, 0.885, 5.834], [9.51, 0.521, 10.305], [5.633, 7.028, 20.01], [0.731, 7.332, 11.921], [8.545, 7.534, 8.22], [7.577, 5.638, 21.96], [9.402, 6.969, 20.243], [2.325, 6.757, 22.256], [2.353, 7.034, 20.147], [6.818, 4.704, 11.194], [9.327, 1.506, 22.258], [2.226, 4.278, 19.938], [7.575, 8.164, 21.768], [9.26, 4.233, 19.226], [4.075, 4.174, 23.356], [4.067, 2.917, 21.773], [5.825, 8.13, 23.719], [2.325, 1.508, 22.258], [9.225, 9.237, 19.126], [5.827, 6.756, 22.251], [4.074, 9.423, 23.354], [2.328, 5.323, 23.786], [3.75, 7.239, 18.025], [0.533, 6.956, 18.142], [0.572, 8.164, 21.77], [7.683, 8.087, 19.648], [9.685, 5.688, 14.474], [4.13, 3.256, 19.643], [5.828, 5.322, 23.78], [0.573, 2.914, 21.775], [6.151, 9.476, 19.426], [5.787, 0.656, 18.293], [5.826, 1.506, 22.256], [9.326, 2.879, 23.728], [2.323, 8.13, 23.726], [5.825, 0.07, 23.783], [2.326, 0.072, 23.784], [4.075, 0.391, 21.964], [7.575, 2.914, 21.772], [7.443, 2.001, 18.055], [9.464, 5.652, 17.763], [7.675, 3.036, 19.708], [0.546, 3.011, 19.567], [4.072, 8.456, 19.62], [6.436, 8.131, 9.665], [2.007, 9.95, 16.624], [0.575, 9.419, 23.355], [7.576, 9.418, 23.353], [9.326, 0.069, 23.784], [4.348, 8.91, 15.164], [7.703, 6.4, 18.462], [4.125, 9.818, 18.031], [2.386, 0.585, 18.204], [2.085, 9.524, 19.501], [7.576, 0.389, 21.966], [2.263, 5.746, 18.54], [5.653, 5.897, 18.164], [9.325, 8.127, 23.722], [0.394, 8.314, 19.66], [9.305, 4.235, 16.274], [7.577, 4.172, 23.353], [6.038, 7.452, 16.865], [9.324, 5.321, 23.782], [2.215, 1.734, 20.049], [0.576, 4.171, 23.359], [3.95, 4.704, 18.162], [5.824, 2.882, 23.724], [6.203, 4.595, 16.6], [0.576, 0.388, 21.965], [0.578, 5.636, 21.966], [2.324, 2.881, 23.73], [9.328, 6.755, 22.253], [4.067, 8.166, 21.77], [9.39, 1.876, 20.189], [4.075, 5.64, 21.965], [6.103, 0.75, 16.352], [2.188, 2.676, 15.627], [3.278, 8.653, 16.456], [1.017, 4.975, 14.75], [7.806, 1.015, 14.305], [5.831, 10.347, 14.413], [7.462, 2.535, 15.926], [5.507, 3.17, 14.645], [3.921, 0.965, 14.134], [8.617, 2.295, 12.275], [10.087, 6.915, 12.998], [3.58, 2.59, 14.357], [0.716, 1.895, 17.775], [5.807, 1.774, 20.126], [6.334, 5.879, 14.385], [7.032, 7.283, 15.395], [2.254, 7.207, 15.718], [9.932, 2.223, 14.856], [4.062, 1.857, 18.18], [8.434, 3.978, 11.711], [8.817, 6.762, 15.946], [0.566, 3.051, 16.215], [3.872, 5.052, 14.998], [6.01, 4.271, 19.53], [2.438, 6.096, 14.377]]}, "structure_after_r2SCAN": {"cell_angstrom": [10.5, 10.5, 29.0], "elements": "O O O O Si O O Si Si Si O O Si O O O O Si Si O O O O O Si Si O Si O O O O O Si Si Si O Si Si Si Si O O O O O O Si O O O O O O O O O O Si Si Si O O Si O O Si O O O Si O O O Hf O O Hf O O O Hf O O Hf O Hf Hf O O O O Hf Hf Hf O O O Hf Hf O O O O O O O Hf Hf Hf Hf O O Hf Hf O O O O Hf O O Hf Hf O Hf O Hf O O O Hf O O O O O O Hf O O O O O Ti O O Ho Ho O O O O Ti O O O Ti O O O Ti O Ti O O Ti", "tags": "01001011111001110110111010011010100000000111001001101010000100000110111021211212122221222112111221122222221111111222111112112112121212122222121111111111111111111111111", "positions_angstrom": [[6.782, 2.084, 7.453], [8.641, 6.18, 10.163], [2.41, 1.189, 8.251], [6.141, 0.869, 5.214], [5.189, 4.832, 15.031], [6.708, 7.78, 6.482], [5.841, 9.996, 11.763], [0.092, 10.568, 11.396], [10.118, 5.52, 9.734], [6.513, 8.555, 11.283], [2.774, 3.191, 12.582], [4.824, 8.987, 5.335], [7.979, 6.825, 6.9], [5.057, 2.159, 11.863], [4.767, 6.068, 9.858], [9.942, 4.125, 10.528], [10.348, 5.186, 8.136], [2.456, 0.354, 9.66], [8.009, 7.627, 9.728], [9.706, 1.882, 7.856], [1.433, 0.818, 10.82], [5.888, 7.206, 11.936], [0.644, 6.544, 10.494], [5.014, 4.557, 7.651], [5.259, 0.842, 10.963], [10.426, 5.354, 6.52], [1.465, 5.712, 6.068], [8.932, 1.556, 13.438], [2.188, 9.319, 9.234], [2.702, 5.34, 8.346], [0.448, 4.694, 17.495], [10.083, 3.88, 5.964], [10.061, 0.535, 12.855], [9.359, 0.531, 8.69], [7.016, 2.098, 5.841], [4.957, 0.007, 5.942], [5.346, 5.989, 5.392], [6.513, 0.741, 8.31], [1.21, 9.049, 7.974], [5.143, 7.518, 6.002], [9.977, 2.309, 6.31], [8.171, 8.539, 11.132], [0.484, 8.992, 11.489], [4.563, 4.88, 12.182], [9.336, 6.486, 6.025], [7.905, 10.429, 8.329], [3.904, 0.375, 10.309], [2.366, 6.455, 7.219], [0.948, 1.643, 5.975], [6.754, 8.71, 14.041], [6.28, 1.221, 9.808], [7.331, 5.355, 7.089], [2.043, 7.044, 12.728], [8.602, 1.874, 5.501], [3.857, 3.62, 9.984], [1.222, 7.476, 7.764], [6.362, 3.542, 5.44], [3.753, 7.246, 6.865], [2.174, 0.802, 6.655], [5.556, 5.762, 11.253], [5.979, 4.816, 6.37], [10.334, 9.829, 8.249], [5.356, 10.391, 7.54], [4.13, 4.898, 8.967], [1.809, 9.721, 6.626], [8.341, 4.75, 13.082], [4.027, 3.45, 11.606], [3.577, 0.885, 5.834], [9.48, 0.559, 10.297], [5.215, 7.337, 19.787], [0.674, 7.428, 11.897], [8.545, 7.534, 8.22], [7.129, 5.967, 21.715], [8.957, 7.282, 19.999], [1.877, 7.086, 22.012], [1.909, 7.355, 19.894], [6.698, 4.674, 10.879], [8.879, 1.835, 22.013], [1.777, 4.6, 19.69], [7.127, 8.494, 21.523], [8.811, 4.531, 18.997], [3.627, 4.503, 23.112], [3.619, 3.246, 21.528], [5.378, 8.459, 23.474], [1.877, 1.838, 22.013], [8.792, 9.55, 18.883], [5.379, 7.085, 22.006], [3.627, 9.752, 23.11], [1.88, 5.652, 23.541], [3.379, 7.526, 17.844], [0.079, 7.237, 17.927], [0.124, 8.493, 21.525], [7.262, 8.4, 19.413], [9.356, 5.775, 14.324], [3.66, 3.526, 19.388], [5.381, 5.651, 23.535], [0.126, 3.244, 21.53], [5.706, 9.769, 19.196], [5.361, 0.932, 18.065], [5.379, 1.836, 22.011], [8.878, 3.208, 23.483], [1.875, 8.46, 23.481], [5.378, 0.4, 23.538], [1.879, 0.402, 23.539], [3.627, 0.721, 21.719], [7.127, 3.243, 21.527], [7.005, 2.271, 17.839], [9.028, 5.939, 17.546], [7.22, 3.344, 19.469], [0.102, 3.31, 19.335], [3.639, 8.767, 19.398], [6.429, 8.13, 9.659], [1.582, 10.152, 16.373], [0.128, 9.748, 23.11], [7.128, 9.748, 23.108], [8.879, 0.398, 23.54], [3.904, 9.089, 14.921], [7.275, 6.732, 18.204], [3.695, 10.095, 17.775], [1.954, 0.875, 17.906], [1.638, 9.842, 19.23], [7.128, 0.718, 21.721], [1.837, 6.06, 18.279], [5.221, 6.169, 17.968], [8.877, 8.457, 23.478], [-0.041, 8.625, 19.418], [8.894, 4.45, 16.063], [7.13, 4.502, 23.108], [5.581, 7.624, 16.528], [8.877, 5.651, 23.537], [1.817, 2.054, 19.779], [0.128, 4.5, 23.114], [3.513, 4.985, 17.925], [5.377, 3.211, 23.479], [5.855, 4.772, 16.522], [0.128, 0.717, 21.72], [0.13, 5.966, 21.721], [1.877, 3.21, 23.485], [8.88, 7.084, 22.008], [3.619, 8.496, 21.525], [8.945, 2.192, 19.95], [3.627, 5.969, 21.72], [5.85, 0.842, 16.161], [1.851, 2.775, 15.524], [2.88, 8.876, 16.254], [0.688, 5.018, 14.672], [7.544, 1.069, 14.115], [5.521, 10.462, 14.26], [7.201, 2.624, 15.718], [5.231, 3.249, 14.595], [3.618, 1.078, 14.079], [8.434, 2.373, 12.109], [10.029, 7.01, 12.964], [3.283, 2.698, 14.303], [0.267, 2.163, 17.572], [5.348, 2.071, 19.884], [6.127, 5.886, 14.252], [6.699, 7.4, 15.169], [1.922, 7.237, 15.745], [9.558, 2.42, 14.712], [3.646, 2.134, 17.891], [8.331, 4.039, 11.462], [8.496, 6.977, 15.711], [0.222, 3.319, 16.015], [3.596, 5.156, 14.863], [5.556, 4.574, 19.339], [2.125, 6.169, 14.359]]}, "notes_on_the_results": {"known_limit": "Where our DFT code holds a lanthanide's 4f shell in the core, it uses pslibrary's PAW files with an added f projector. That projector was set by agreement with VASP, so a repeat in VASP isn't wholly independent. "}, "run_times": ["melt and quench of 2 cells with the learned potential PET-MAD, 64 runs (167 atoms): 1,998 to 6,622 s each on 4 vCPUs (AMD EPYC, Intel Xeon).", "r²SCAN relaxation in our DFT code, 128 runs (167 atoms): 124 to 1,223 s each on 16 vCPUs (AMD EPYC, Intel Xeon).", "HSE06 single point in our DFT code, 4 runs (167 atoms): 518 to 1,206 s each on 16 vCPUs (AMD EPYC, Intel Xeon)."]}